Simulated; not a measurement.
{"formula": "CaTiN2", "space_group": "Pmmn", "property": "vacancy", "of": {"defect": "N vacancy", "site": ["N", "2b", 0.25, 0.75, 0.5248], "charge": 0}, "method": {"name": "r²SCAN supercell, relaxed in a fixed cell", "program": "dft", "known_error": "In 25 pure metals the vacancy's energy was 0.3 eV from the measured one on average and up to 1.1 eV off, and five vacancies other than O's in compounds with a gap were 0.2 to 1.1 eV too low; no alloy or metallic compound was checked, and of magnetic compounds only two oxides, whose O vacancies were 0.3 and 0.9 eV too high."}, "notes": ["It is in a supercell of 64 atoms that repeats every 10.5 Å.", "In the compound the chemical potential of N is at most its element's, and wherever it is lower, the vacancy costs less by as much.", "This functional tends to spread electrons that may really be localised, with a distortion and a deep level, and no starting structure was made to localise a single one.", "Only the neutral defect was calculated, though in a crystal with a gap a charged one may cost less.", "An element's sites are numbered in the order in which the structure lists them."], "caution": "Some of these results are doubtful; see the notes after them.", "structure": {"origin_choice": 2, "cell": {"a": 3.633, "b": 3.905, "c": 7.53}, "sites": [["Ca", "2a", 0.25, 0.25, 0.1503], ["Ti", "2a", 0.25, 0.25, 0.5926], ["N", "2a", 0.25, 0.25, 0.8362], ["N", "2b", 0.25, 0.75, 0.5248]], "relaxed_in": "r²SCAN", "starting_structure": "a measured one from the Crystallography Open Database"}, "values": {"formation_energy_with_its_atom_put_in_its_element_eV": 2.81, "the_same_with_no_atom_moved_eV": 3.34, "element_as": "N₂ molecules", "change_of_net_moment_muB": null}, "ground_state": {"method": "r²SCAN", "program": "dft", "energy_above_hull_meV_per_atom": 0, "magnetic_order": "none"}, "notes_on_the_results": {"notes": ["Of the sites that DFT relaxed, the cheapest is N2.", "Relaxing moves the nearest atoms: 4 Ti by 0.06 Å outwards.", "It has no moment in this cell, where both spins share an odd number of electrons equally, though a lone vacancy would have at least one unpaired. The crystal's gap in r²SCAN is 1.09 eV, and the vacancy leaves 2.0 electrons in it, about 0.3 eV above the valence band, and 1.0 electrons in the conduction band or near it. Electrons or holes crowd the band of so small a cell, and an estimate of that, 0.23 eV, has been taken off the energy. Even so, the vacancy's energy can lie 0.5 eV from a lone one's.", "A learned potential (PET-OMat) gave DFT its first guesses, and found no other low minimum by pushing the atoms around this vacancy. Also relaxed: N1, 0.45 eV higher (its largest move is N's 0.17 Å and its highest filled level lies about 1.4 eV above the valence band).", "The remaining notes are on the crystal's structure and ground state.", "At its size, the gap in r²SCAN is typically 20 to 40% too narrow, by our tests, and can be under half the real one."]}, "run_times": {"this_property": ["The learned potential PET-OMat, relaxations of a supercell with a vacancy (63 atoms, 2 defect positions): 63 s on 16 vCPUs (AMD EPYC).", "r²SCAN relaxation in a fixed cell, 3 runs (2×2×2 k-mesh): from 17 s (63 atoms, 5 steps) to 25 s (63 atoms, 6 steps) on 16 vCPUs (AMD EPYC), summing to 61 s.", "r²SCAN single point, 5 runs (63 atoms): from 17 s (16 k-points) to 28 s (2×2×2 k-mesh, spin-polarised) on 16 vCPUs (AMD EPYC), summing to 2.0 min.", "r²SCAN single point, 4 runs: from 6 s (8 atoms, 128 k-points) to 31 s (63 atoms, 2×2×2 k-mesh) on 4 vCPUs (AMD EPYC), summing to 72 s.", "Together these used 70 vCPU-minutes.", "Its runs, timed or not, include those on the perfect crystal, but not any shared ones behind its element's energy."]}}